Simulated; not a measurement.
{"formula": "ScTaRu2", "space_group": "Fm-3m", "property": "relaxed structure and formation energy", "method": {"name": "r²SCAN", "program": "our DFT code", "known_error": "On alloys and other crystals with few anions or none in our tests, it missed measured formation enthalpies by 0.05 eV per atom and volumes by 1.5% on average. Its competing phases and elements may have used any of our builds. Put on one zero, their energies agreed within 0.13 meV per atom in nine of ten, but about one magnetic run in fifty ended in another state."}, "notes": ["A learned potential took the relaxation's first steps, and DFT finished it. No distortion of lower symmetry was looked for, except any that an order of spins or orbitals brings, so the crystal may be unstable against one.", "The values with spin–orbit coupling rest on a further run, with no atom moved. All the others leave it out.", "The hull is built from a list of measured and predicted phases of these elements, in the same method. Most of those were relaxed by a learned potential and then loosely by DFT, which in a few left the potential's cell as it was.", "In our tests the cohesive energies of 22 transition metals missed by 0.4 eV per atom on average, and a compound carries its elements' errors in proportion.", "The states at the Fermi level are averaged over about 0.1 eV.", "The formation energy is relative to hcp Sc (ferromagnetic in r²SCAN, unlike the real metal; the moments lower that metal by about 40 meV per Sc atom), bcc Ta and hcp Ru.", "The relaxed crystal is itself among the listed phases, one from the Materials Project."], "values": {"formation_energy_eV_per_atom": -0.68, "energy_above_hull_meV_per_atom": 0, "cohesive_energy_eV_per_atom": 6.82, "band_gap_eV": 0.0, "states_at_fermi_level_per_eV_per_atom": 0.1, "unenhanced_sommerfeld_coefficient_mJ_per_K2_per_mol_of_atoms": 0.23, "density_g_per_cm3": 11.22, "volume_Å3_per_atom": 15.84, "magnetic_order": "none", "formation_energy_with_spin_orbit_eV_per_atom": -0.683, "band_gap_with_spin_orbit_eV": 0.0, "states_at_fermi_level_with_spin_orbit_per_eV_per_atom": 0.1, "dimensions_of_bonding": 3, "is_polar": false, "nearest_neighbours_Å": {"Sc–Ru": 2.74, "Ta–Ru": 2.74}, "neighbours": {"Sc": "8 Ru at 2.74 Å and 6 Ta at 3.16 Å", "Ta": "8 Ru at 2.74 Å and 6 Sc at 3.16 Å", "Ru": "4 Sc at 2.74 Å, 4 Ta at 2.74 Å and 6 Ru at 3.16 Å"}, "lowest_mixture_of_other_formulas": [{"formula": "Sc2TaRu3", "space_group": "Cmmm", "share_of_atoms": 0.75, "formation_energy_eV_per_atom": -0.687, "structure_is_by_analogy": true}, {"formula": "TaRu", "space_group": "P2/m", "share_of_atoms": 0.25, "formation_energy_eV_per_atom": -0.429, "structure_is_from": "our own calculations"}], "energy_above_that_mixture_meV_per_atom": -58}, "structure": {"cell": {"a": 6.329}, "sites": [["Sc", "4a", 0, 0, 0], ["Ta", "4b", 0.5, 0.5, 0.5], ["Ru", "8c", 0.25, 0.25, 0.25]], "relaxed_in": "r²SCAN", "before_relaxation": {"source": "a calculated one from the Materials Project", "space_group": "Fm-3m", "cell": {"a": 6.34}, "sites": [["Sc", "4a", 0, 0, 0], ["Ta", "4b", 0.5, 0.5, 0.5], ["Ru", "8c", 0.25, 0.25, 0.25]]}}, "notes_on_the_results": {"notes": ["An estimate puts this formula's other structure higher. It rests on a stored DFT result in ABINIT's r²SCAN, shifted by a fit to the scale of our DFT code's r²SCAN. Only the shift depends on a structure that a learned potential relaxed. The nearest is in space group P4/mmm, and is estimated to lie about 5 meV per atom higher.", "No lower state came from starting with parallel spins.", "It has no gap, as the valence and conduction bands overlap, by at least 0.45 eV.", "With spin–orbit coupling it has no gap, as the valence and conduction bands overlap by at least 0.44 eV. Without it there is none, as they overlap by at least 0.45 eV. The two overlaps come from different k-points, so a change in them needn't all be the coupling's."]}, "run_times": {"relaxation_and_ground_state": ["Our DFT code, r²SCAN single point, 4 runs (4 atoms): from 2 s (8×8×8 k-mesh, spin-polarised, light settings) to 5 s (8×8×8 k-mesh, light settings) on 4 vCPUs, summing to 14 s.", "Our DFT code, r²SCAN relaxation, 2 runs (4 atoms): 3 s (9×9×9 k-mesh, 5 steps) and 17 s (15×15×15 k-mesh, 4 steps) on 4 vCPUs (Intel Xeon).", "Our DFT code, r²SCAN single point with band energies, 4 runs (4 atoms, 9×9×9 k-mesh): from 4 s (bands at 17 k-points) to 10 s (bands at 132 k-points) on 4 vCPUs, summing to 27 s.", "Our DFT code, r²SCAN single point with density of states (4 atoms, 13×13×13 k-mesh): 8 s on 4 vCPUs (Intel Xeon Platinum 8488C).", "Our DFT code, r²SCAN+SOC single point with density of states (4 atoms, 13×13×13 k-mesh): 9 s on 4 vCPUs (Intel Xeon 6975P-C).", "Our DFT code, r²SCAN+SOC single point with band energies (4 atoms, 13×13×13 k-mesh, bands at 10 k-points): 9 s on 4 vCPUs (AMD EPYC 9R45).", "Together these used 5.8 vCPU-minutes."]}}